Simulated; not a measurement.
{"formula": "Ge8Se7S", "space_group": "P-1", "property": "relaxed structure and formation energy", "method": {"name": "r²SCAN+rVV10", "program": "dft", "known_error": "On layered crystals in our tests, it missed measured formation enthalpies by 0.08 eV per atom and volumes by 1.9% on average. Its competing phases and elements may have used one too. Put on one zero, their energies agreed within 0.13 meV per atom in nine of ten, but about one magnetic run in fifty ended in another state."}, "notes": ["A learned potential took the relaxation's first steps, and DFT finished it. No distortion of lower symmetry was looked for, except any that an order of spins or orbitals brings, so the crystal may be unstable against one.", "The hull is built from a list of measured and predicted phases of these elements, in the same method. Most of those were relaxed by a learned potential and then loosely by DFT, which in a few left the potential's cell as it was.", "A label such as Ge1 counts that element's sites, in the structure's order.", "The formation energy is relative to diamond Ge, trigonal Se and orthorhombic S₈.", "Our list of phases has no other structure of this formula, so none was compared."], "caution": "Some of these results are doubtful; see the notes after them.", "values": {"formation_energy_eV_per_atom": -0.22, "energy_above_hull_meV_per_atom": 30, "cohesive_energy_eV_per_atom": 3.62, "band_gap_eV": 1.07, "density_g_per_cm3": 5.18, "volume_Å3_per_atom": 23.36, "magnetic_order": "none", "dimensions_of_bonding": 2, "is_polar": false, "nearest_neighbours_Å": {"Ge–S": 2.43, "Ge–Se": 2.55}, "neighbours": {"Ge1, Ge3 and Ge5": "1 S at 2.43 to 2.44 Å and 2 Se at 2.56 to 2.57 Å [GeSSe₂ trigonal pyramid]", "Ge2, Ge4, Ge6, Ge7 and Ge8": "3 Se at 2.55 to 2.57 Å [GeSe₃ trigonal pyramid]", "Se1, Se2, Se3, Se4, Se5, Se6 and Se7": "3 Ge at 2.55 to 2.57 Å", "S": "3 Ge (1 at 2.43 and 2 at 2.44 Å)"}, "shortest_distances_of_other_pairs_Å": {"Ge–Ge": 3.41}, "lowest_mixture_of_other_formulas": [{"formula": "GeSe", "space_group": "R-3m", "share_of_atoms": 0.875, "formation_energy_eV_per_atom": -0.242, "structure_is_from": "Alexandria"}, {"formula": "GeS2", "space_group": "I-42d", "share_of_atoms": 0.094, "formation_energy_eV_per_atom": -0.399, "structure_is_from": "the Materials Project"}, {"formula": "Ge", "share_of_atoms": 0.031}], "energy_above_that_mixture_meV_per_atom": 30}, "structure": {"cell": {"a": 8.805, "b": 8.805, "c": 11.539, "alpha": 73.81, "beta": 73.65, "gamma": 62.17}, "sites": [["Ge", "2i", 0.088, 0.2162, 0.1227], ["Ge", "2i", 0.0898, 0.4721, 0.6256], ["Ge", "2i", 0.1533, 0.0244, 0.8768], ["Ge", "2i", 0.1587, 0.7781, 0.3762], ["Ge", "2i", 0.3332, 0.7267, 0.6297], ["Ge", "2i", 0.3495, 0.4641, 0.1214], ["Ge", "2i", 0.4004, 0.2845, 0.8785], ["Ge", "2i", 0.409, 0.0274, 0.3754], ["Se", "2i", 0.0305, 0.5211, 0.1459], ["Se", "2i", 0.1023, 0.0964, 0.3512], ["Se", "2i", 0.1471, 0.1537, 0.6481], ["Se", "2i", 0.2808, 0.7701, 0.1469], ["Se", "2i", 0.358, 0.3437, 0.3496], ["Se", "2i", 0.3936, 0.4076, 0.6505], ["Se", "2i", 0.4698, 0.9778, 0.8529], ["S", "2i", 0.2156, 0.7361, 0.8467]], "relaxed_in": "r²SCAN+rVV10", "before_relaxation": {"source": "an ordered model of a disordered alloy, made by putting other elements into a structure from the Materials Project or the Crystallography Open Database and relaxing it with the learned potential PET-OMat", "space_group": "P-1", "cell": {"a": 8.905, "b": 8.906, "c": 11.877, "alpha": 74.11, "beta": 73.83, "gamma": 61.96}, "sites": [["Ge", "2i", 0.088, 0.2132, 0.1275], ["Ge", "2i", 0.0878, 0.4722, 0.6299], ["Ge", "2i", 0.1523, 0.0261, 0.8712], ["Ge", "2i", 0.1604, 0.7775, 0.3729], ["Ge", "2i", 0.3321, 0.7261, 0.6319], ["Ge", "2i", 0.3497, 0.4617, 0.1248], ["Ge", "2i", 0.401, 0.286, 0.8748], ["Ge", "2i", 0.4116, 0.0271, 0.3711], ["Se", "2i", 0.0285, 0.5232, 0.1451], ["Se", "2i", 0.1002, 0.0982, 0.3524], ["Se", "2i", 0.1501, 0.1519, 0.6463], ["Se", "2i", 0.2781, 0.7726, 0.1469], ["Se", "2i", 0.3558, 0.3461, 0.3492], ["Se", "2i", 0.3964, 0.4044, 0.65], ["Se", "2i", 0.471, 0.9753, 0.854], ["S", "2i", 0.2174, 0.7349, 0.8447]]}}, "notes_on_the_results": {"notes": ["Through its 2 to 3 Se and 0 to 1 S, each Ge shares corners with 6 Ge (Ge–S/Se–Ge 95 to 107°).", "The strongest bonds, judged by their lengths, form layers, and the shortest contact between those is Ge–Se at 3.41 Å.", "The GeSe in the mixture lies 29 meV per atom below a measured form, which is in space group Pnma (COD 1528768).", "No moments survive from a start with parallel spins.", "Whether the band gap is direct is left open, since the calculated cell is nearly 4 copies of a smaller one, whose bands it folds together.", "At its size, the gap in r²SCAN+rVV10 is typically 20 to 40% too narrow, by our tests, and can be under half the real one."]}, "run_times": {"relaxation_and_ground_state": ["The learned potential PET-MAD, first guess at the structure, which DFT may not use (32 atoms): 13 s on 4 vCPUs (Intel Xeon).", "r²SCAN+rVV10 single point (32 atoms, 18 k-points, spin-polarised): 83 s on 4 vCPUs (Intel Xeon 6975P-C).", "r²SCAN+rVV10 relaxation (32 atoms, 18 k-points, 10 steps): 2.4 min on 4 vCPUs (Intel Xeon 6975P-C).", "r²SCAN+rVV10 relaxation (32 atoms, 60 k-points, 2 steps): 2.6 min on 16 vCPUs (Intel Xeon).", "r²SCAN+rVV10 single point with band energies (32 atoms, 18 k-points, bands at 68 k-points): 4 s on one H100 GPU.", "r²SCAN+rVV10 single point with band energies (32 atoms, 18 k-points, bands at 52 k-points): 43 s on 16 vCPUs (AMD EPYC).", "Together these used 69 vCPU-minutes and 4 s of an H100."]}}